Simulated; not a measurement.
{"formula": "Pd12Cu3Al", "space_group": "P4/mmm", "property": "orbital make-up of the electronic states", "method": {"name": "r²SCAN, with Löwdin's projections of the states", "program": "our DFT code", "known_error": "In our tests on 61 crystals, our DFT code and VASP agreed within 0.05 eV on a centre and 1 point on a share nine times in ten, but another choice of orbitals often changes a share by 10 to 60% of itself, and typically moves a centre by 0.1 eV, or by 0.3 for an early metal's d and 0.7 for a metal's p."}, "notes": ["Our DFT code projects the states on free atoms' orbitals, made orthogonal by Löwdin's method, and our own script averages over energy, so counts and shares are approximate.", "A shell's centre is the mean energy of the middle 80% of its filled states, over all its element's atoms, and its marks are the means around their 10% and 90% points. Its count includes its share of the bonds, so a formally empty shell has one too.", "Energies are from the Fermi level, and states are counted down to −12 eV, or −17 for Al 3p. A shell may have gaps between its marks, so its centre is a mean and needn't be a level. Weight in a distant band can pull a mark far out, and the centre too.", "Densities of states are of both spins, and are converged to about 5%, except beside narrow peaks and in dips. Those at the Fermi level are averaged over about 0.1 eV, so beside a steep edge they take in its tail.", "The rest of the states lies in shells that aren't named, such as most elements' outer s, or in no orbital, as between the atoms. Most metals' empty p shells aren't projected on, so their neighbours' counts and shares take in part of that weight."], "structure": {"cell": {"a": 3.851, "c": 15.343}, "sites": [["Pd", "1a", 0, 0, 0], ["Pd", "1b", 0, 0, 0.5], ["Pd", "2g", 0, 0, 0.2491], ["Pd", "4i", 0, 0.5, 0.1243], ["Pd", "4i", 0, 0.5, 0.3749], ["Cu", "1c", 0.5, 0.5, 0], ["Cu", "2h", 0.5, 0.5, 0.2492], ["Al", "1d", 0.5, 0.5, 0.5]], "relaxed_in": "r²SCAN", "starting_structure": "a calculated one from the Alexandria database"}, "values": {"filled_shells": {"Pd 4d": {"electrons_per_atom": 9.3, "centre_eV": -2.72, "lower_mark_eV": -4.8, "upper_mark_eV": -0.7}, "Cu 3d": {"electrons_per_atom": 9.8, "centre_eV": -2.12, "lower_mark_eV": -3.7, "upper_mark_eV": -0.8}, "Al 3p": {"electrons_per_atom": 2.0, "centre_eV": -4.0, "lower_mark_eV": -5.9, "upper_mark_eV": -1.3}}, "states_at_the_fermi_level_per_eV_per_atom": 1.05, "mean_states_per_eV_per_atom_in_ranges_from_the_fermi_level": {"−1.5 to 0 eV": 1.65, "−0.3 to 0 eV": 1.04, "0 to 0.3 eV": 0.78, "0 to 1.5 eV": 0.37}, "shares_at_the_fermi_level_percent": {"Pd 4d": 83, "Cu 3d": 4, "Al 3p": 1, "the rest": 12}, "states_at_the_fermi_level_per_eV_per_atom_of_its_element": {"Pd 4d": 1.16, "Cu 3d": 0.2, "Al 3p": 0.23}}, "ground_state": {"method": "r²SCAN", "program": "our DFT code", "energy_above_hull_meV_per_atom": 27, "magnetic_order": "none"}, "notes_on_the_results": {"notes": ["Within 1.5 eV of the Fermi level the density of states, per eV and atom and averaged over about 0.1 eV, is highest (2.41) at −0.70 eV. Within 1.5 eV of the Fermi level it is lowest (0.19) at the upper end of that range."]}, "run_times": {"this_property": ["Our DFT code, r²SCAN single point with density of states (16 atoms, 243 k-points, 1,445-point k-mesh for the density of states): 42 s on 16 vCPUs (Intel Xeon)."]}}